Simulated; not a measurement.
{"formula": "Sr3RhGa3", "space_group": "C2/m", "property": "orbital make-up of the electronic states", "method": {"name": "r²SCAN, with Löwdin's projections of the states", "program": "our DFT code", "known_error": "In our tests on 61 crystals, our DFT code and VASP agreed within 0.05 eV on a centre and 1 point on a share nine times in ten, but another choice of orbitals often changes a share by 10 to 60% of itself, and typically moves a centre by 0.1 eV, or by 0.3 for an early metal's d and 0.7 for a metal's p."}, "notes": ["Our DFT code projects the states on free atoms' orbitals, made orthogonal by Löwdin's method, and our own script averages over energy, so counts and shares are approximate.", "A shell's centre is the mean energy of the middle 80% of its filled states, over all its element's atoms, and its marks are the means around their 10% and 90% points. Its count includes its share of the bonds, so a formally empty shell has one too.", "Energies are from the Fermi level, and states are counted down to −12 eV, or −17 for Ga 4s and Ga 4p. A shell may have gaps between its marks, so its centre is a mean and needn't be a level. Weight in a distant band can pull a mark far out, and the centre too.", "Densities of states are of both spins, and are converged to about 5%, except beside narrow peaks and in dips. Those at the Fermi level are averaged over about 0.1 eV, so beside a steep edge they take in its tail.", "The rest of the states lies in shells that aren't named, such as most elements' outer s, or in no orbital, as between the atoms. Most metals' empty p shells aren't projected on, so their neighbours' counts and shares take in part of that weight.", "The empty d shell of Sr is projected on for the shares, and not for the counts.", "The d shell of Sr is wide enough to take in part of the neighbours' states, so its weight at the Fermi level can be too high."], "structure": {"cell": {"a": 11.548, "b": 4.621, "c": 15.285, "beta": 112.06}, "sites": [["Sr", "4i", 0.0238, 0, 0.3877], ["Sr", "4i", 0.1029, 0, 0.9228], ["Sr", "4i", 0.2547, 0, 0.2319], ["Rh", "4i", 0.2628, 0, 0.5895], ["Ga", "4i", 0.3318, 0, 0.4531], ["Ga", "4i", 0.4002, 0, 0.9206], ["Ga", "4i", 0.4296, 0, 0.7539]], "relaxed_in": "r²SCAN", "starting_structure": "a calculated one from the Alexandria database"}, "values": {"filled_shells": {"Rh 4d": {"electrons_per_atom": 8.6, "centre_eV": -2.21, "lower_mark_eV": -3.5, "upper_mark_eV": -1.1}, "Ga 4s": {"electrons_per_atom": 1.4, "centre_eV": -6.04, "lower_mark_eV": -7.5, "upper_mark_eV": -2.7}, "Ga 4p": {"electrons_per_atom": 2.6, "centre_eV": -1.65, "lower_mark_eV": -4.4, "upper_mark_eV": -0.2}}, "states_at_the_fermi_level_per_eV_per_atom": 0.72, "mean_states_per_eV_per_atom_in_ranges_from_the_fermi_level": {"−1.5 to 0 eV": 0.64, "−0.3 to 0 eV": 0.73, "0 to 0.3 eV": 0.61, "0 to 1.5 eV": 0.63}, "shares_at_the_fermi_level_percent": {"Ga 4p": 49, "Sr 4d": 32, "Rh 4d": 10, "Ga 4s": 2, "the rest": 7}, "states_at_the_fermi_level_per_eV_per_atom_of_its_element": {"Sr 4d": 0.54, "Rh 4d": 0.52, "Ga 4s": 0.037, "Ga 4p": 0.83}}, "ground_state": {"method": "r²SCAN", "program": "our DFT code", "energy_above_hull_meV_per_atom": 60, "magnetic_order": "none"}, "notes_on_the_results": {"notes": ["Within 1.5 eV of the Fermi level the density of states, per eV and atom and averaged over about 0.1 eV, is highest (0.90) at +1.30 eV. Within 1.5 eV of the Fermi level it is lowest (0.48) at −1.30 eV."]}, "run_times": {"this_property": ["Our DFT code, r²SCAN single point with density of states, 2 runs (14 atoms, 9×9×9 k-mesh, 16×16×16 k-mesh for the density of states): 4.4 to 4.5 min each on 16 vCPUs (AMD EPYC).", "Of these, the runs added for the analysis of the shells (methods run: r²SCAN) used 71 vCPU-minutes.", "Of these, the runs added for the analysis of the Fermi level (methods run: r²SCAN) used 70 vCPU-minutes.", "A calculation may also rest on runs that weren't added for it."]}}